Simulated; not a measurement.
{"formula": "SmPt3B", "space_group": "P4mm", "property": "relaxed structure and formation energy", "method": {"name": "r²SCAN", "program": "our DFT code", "known_error": "On compounds of trivalent lanthanides with 4f in the core in our tests, it missed measured volumes by 1.5% and five formation enthalpies by 0.1 eV per atom on average. Its competing phases and elements may have used one too. Put on one zero, their energies agreed within 0.13 meV per atom in nine of ten, but about one magnetic run in fifty ended in another state."}, "notes": ["A learned potential took the relaxation's first steps, and DFT finished it. No distortion of lower symmetry was looked for, except any that an order of spins or orbitals brings, so the crystal may be unstable against one.", "The values with spin–orbit coupling rest on a further run, with no atom moved. All the others leave it out. In our tests on six compounds, our DFT code and VASP differed by 0.01 eV per atom on average in the coupling's effect on the formation energy. The coupling's change in the states at the Fermi level is from a coarse mesh of k-points, which in our tests left it up to 0.06 per eV per atom off.", "The hull is built from a list of measured and predicted phases of these elements, in the same method. Most of those were relaxed by a learned potential and then loosely by DFT, which in a few left the potential's cell as it was.", "The states at the Fermi level are averaged over about 0.1 eV.", "A label such as Pt1 counts that element's sites, in the structure's order.", "Our list of phases has no other structure of this formula, so none was compared.", "Sm is calculated as trivalent, with its 4f electrons held in the core, so their moment and levels are left out. Its PAW file is pslibrary's, regenerated with an added f projector that was set by agreement with VASP.", "Holding 4f in the core leaves false steps in formation energy from one lanthanide to the next. The energy above the hull mostly cancels these steps. A frozen 4f shell overstates the lanthanides' contraction. In our r²SCAN tests against measured cells, insulators' volumes were typically 2% too large with Pr or Nd and 1 to 2% too small with Dy to Tm, against 0.5% too large with Y, La or Lu.", "Its values with spin–orbit coupling are our DFT code's without it, plus the changes that VASP finds in r²SCAN, since our DFT code can't add it with our PAW files that hold 4f electrons in the core."], "values": {"formation_energy_eV_per_atom": -0.998, "energy_above_hull_meV_per_atom": 0, "band_gap_eV": 0.0, "states_at_fermi_level_per_eV_per_atom": 0.13, "unenhanced_sommerfeld_coefficient_mJ_per_K2_per_mol_of_atoms": 0.31, "density_g_per_cm3": 15.36, "volume_Å3_per_atom": 16.14, "magnetic_order_without_4f_moments": "none", "formation_energy_with_spin_orbit_eV_per_atom": -0.959, "band_gap_with_spin_orbit_eV": 0.0, "states_at_fermi_level_with_spin_orbit_per_eV_per_atom": 0.14, "dimensions_of_bonding": 3, "is_polar": true, "nearest_neighbours_Å": {"Pt–B": 2.08, "Sm–Pt": 2.89}, "neighbours": {"Sm": "12 Pt (4 at 2.89, 4 at 3.15 and 4 at 3.30 Å) and 4 B at 3.19 Å", "Pt1": "1 B at 2.08 Å, 4 Pt at 2.85 Å and 4 Sm at 2.89 Å", "Pt2": "2 B at 2.21 Å (129° apart), 6 Pt (4 at 2.82 and 2 at 2.85 Å) and 4 Sm (2 at 3.15 and 2 at 3.30 Å)", "B": "5 Pt (1 at 2.08 and 4 at 2.21 Å) and 4 Sm at 3.19 Å"}, "shortest_distances_of_other_pairs_Å": {"Sm–Sm": 3.99}, "lowest_mixture_of_other_formulas": [{"formula": "SmPt2B", "space_group": "P6_222", "share_of_atoms": 0.4, "formation_energy_eV_per_atom": -1.071, "structure_is_by_analogy": true}, {"formula": "SmPt6B2", "space_group": "P6/mmm", "share_of_atoms": 0.3, "formation_energy_eV_per_atom": -0.756, "structure_is_from": "Alexandria"}, {"formula": "Sm2Pt6B", "space_group": "R-3m", "share_of_atoms": 0.3, "formation_energy_eV_per_atom": -1.009, "structure_is_from": "OQMD"}], "energy_above_that_mixture_meV_per_atom": -40}, "structure": {"cell": {"a": 3.993, "c": 5.062}, "sites": [["Sm", "1a", 0, 0, 0], ["Pt", "1b", 0.5, 0.5, 0.1178], ["Pt", "2c", 0.5, 0, 0.5184], ["B", "1b", 0.5, 0.5, 0.7077]], "relaxed_in": "r²SCAN", "before_relaxation": {"source": "a calculated one from the Open Quantum Materials Database", "space_group": "P4mm", "cell": {"a": 4.024, "c": 5.077}, "sites": [["Sm", "1a", 0, 0, 0], ["Pt", "1b", 0.5, 0.5, 0.1144], ["Pt", "2c", 0.5, 0, 0.5168], ["B", "1b", 0.5, 0.5, 0.7039]]}}, "notes_on_the_results": {"notes": ["The formation energy is relative to rhombohedral Sm, fcc Pt and α-rhombohedral B.", "The relaxed crystal is itself among the listed phases, one built by analogy with a form of CePt₃B.", "No lower state came from starting with parallel spins."]}, "run_times": {"relaxation_and_ground_state": ["The learned potential PET-OMat, first guess at the structure, which DFT may not use (5 atoms): 7 s on 4 vCPUs (Intel Xeon).", "Our DFT code, r²SCAN single point, 5 runs (5 atoms): from 7 s (96 k-points, spin-polarised) to 14 s (1,134 k-points) on 4 vCPUs (AMD EPYC), summing to 48 s.", "Our DFT code, r²SCAN relaxation (5 atoms, 490 k-points, 5 steps): 13 s on 4 vCPUs (AMD EPYC).", "Our DFT code, r²SCAN single point with band energies (5 atoms, 588 k-points, bands at 258 k-points): 17 s on 4 vCPUs (AMD EPYC)."]}}